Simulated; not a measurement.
{"formula": "PtOF2", "space_group": "Pca2_1", "property": "point defect", "of": {"defect": "Tb on Pt's site"}, "method": {"name": "r²SCAN+rVV10 supercell at one k-point, searched from several starting structures in PBEsol, corrected for its size, and set against HSE06's band edges, with the 4f electrons of Tb held in the core, as many as Tb³⁺ has", "program": "VASP 6.6.1, with our DFT code for the band edges and the permittivity, and pydefect 0.10.1 for the correction", "known_error": "This sort of defect wasn't checked systematically, but donors' levels deeper than 0.1 eV were 0.4 eV from measured ones on average, and anion vacancies' 0.6 eV; any level at which the 4f shell of Tb gains or loses an electron is missing, and so is any charge that needs one, and localised holes were up to 0.8 eV too deep; formation energies were 0.5 eV off for Schottky and Frenkel pairs, nearly all in halides, and a like calculation of neutral oxygen vacancies was 0.8 eV off."}, "notes": ["Charges from +1 to −1 were calculated, in a supercell of 64 atoms whose images lie 9.8 Å apart. There, at one mean-value k-point, away from Γ, VASP relaxed ten defect structures with PBEsol, and then, with r²SCAN+rVV10, the best at each charge that the defect held. A relaxation stops, often at its first step in the second functional, once it is predicted to gain under 4 meV more in the first or 8 meV in the second, and that gain is counted. One that runs out of steps may have up to 50 meV left. The size correction (after Kumagai and Oba) uses a static permittivity of 4.4 to 8.6 by axis.", "The 4f electrons of Tb are held in the core, so any band edge, level or trapping that they would bring is left out.", "Only the nearest neighbours are listed, so longer bonds may be left out. In such a compound of Pt, HSE06's gap may be too wide as well as too narrow, and the levels' depths err with it. The edges' error also passes into the formation energies of charged states, and of those with a shallow or localised carrier.", "The remaining notes are on the crystal's structure and ground state.", "With spin–orbit coupling a gap in r²SCAN+rVV10 is usually too narrow, so it needn't be nearer the real one than the gap without."], "caution": "Some of these results are doubtful; see the notes after them.", "structure": {"cell": {"a": 4.895, "b": 7.478, "c": 4.938}, "sites": [["Pt", "4a", 0.007, 0.1625, 0], ["O", "4a", 0.1461, 0.0721, 0.3508], ["F", "4a", 0.1541, 0.3816, 0.1218], ["F", "4a", 0.1644, 0.7339, 0.1675]], "relaxed_in": "r²SCAN+rVV10", "starting_structure": "a calculated one from the Open Quantum Materials Database"}, "values": {"host_band_gap_eV": 2.42, "stable_charges": [0, -1], "further_charges_may_be_stable": true, "transition_levels": [{"charges": "0/-1", "above_valence_band_eV": null, "below_conduction_band_eV": null}], "formation_energy_with_fermi_level_at_valence_band_top_eV": {"0": null, "-1": 4.66}, "formation_energy_with_fermi_level_in_mid_gap_eV": 3.45, "growth_for_these_energies": {"chemical_potentials_from_elements_at_0_K_eV": {"Tb": -13.31, "Pt": -0.13}, "in_equilibrium_with": ["the phases into which the crystal would decompose, in its place", "solid PtF₄ from the Materials Project", "solid PtO₂ from the Materials Project", "solid TbPtF₇ from the Materials Project", "solid Pt₃O₄ from the Materials Project"]}, "unpaired_electrons_outside_4f_shells": {"0": 1, "-1": 0}}, "ground_state": {"method": "r²SCAN+rVV10", "program": "our DFT code", "energy_above_hull_meV_per_atom": 40, "magnetic_order": "none"}, "notes_on_the_results": {"notes": ["Aligned by the mean electrostatic potential, HSE06's valence-band top lies 1.04 eV below r²SCAN+rVV10's, and its conduction-band bottom 0.42 eV above r²SCAN+rVV10's, whose gap is 0.95 eV with the supercell's settings. These values leave out spin–orbit coupling, which narrows the ground state's gap by 0.18 eV. Unless it is said below, a deep level stays put while those edges move, so its depth changes by that edge's shift.", "At the level (0/−1) the hole is localised on and around one O (one with 2 Pt and 1 Tb neighbours). Its energy is taken from the orbital that it empties, in the distorted cell with that orbital filled, since r²SCAN would spread it out, and moves with the valence-band top from r²SCAN to HSE06. In our tests holes that spread this far over their neighbours came out 0.2 to 0.3 eV too deep in a cell of the usual size. It isn't known whether the defect can turn positive, since no starting structure put a second hole into the first one's distortion. It isn't clear whether one of its orbitals shifts with a band edge from r²SCAN to HSE06, which leaves its acceptor level (between 0.69 and 1.29 eV above the valence-band top) unsettled.", "At a charge of −1, it has 4 F at 1.97 to 2.33 Å and 2 O at 2.26 to 2.33 Å, where Pt had 3 F at 1.89 to 2.02 Å and 3 O at 1.97 to 2.04 Å (of which 1 O is now 2.64 Å away), and lies 0.7 Å off the site, and one F atom has moved 0.7 Å away from the defect's site. At a charge of 0 the defect has the localised hole. 32% of its orbital is on one O, with 37% in all on two Pt nearby. The O's 2 bonds to Pt, of 1.95 Å, shorten by 0.03 Å, and its bond to Tb, of 2.64 Å, lengthens by 0.26 Å.", "By these energies the crystal can't form from F₂ and O₂ at 1000 K and 1 bar (−1.09 eV for F and −1.10 eV for O), so, of the growths that its competing phases allow, the one that needs the least of those gases is taken, whether or not it is the best. The competing phases have Tb only as trivalent, so a real phase with another valence could raise the defect's least cost. These energies put the crystal 40 meV per atom above its competing phases of other formulas, so it is taken as level with them, which narrows the chemical potentials' range or fixes them.", "At a charge of 0 the defect can capture an electron from the conduction-band bottom, which frees 1.73 eV. Its luminescence isn't settled, since its level (0/−1) turns on whether one of its orbitals moves with a band edge, which is in doubt, so these numbers are only for information. The atoms then move, by 2.7 amu^½ Å in mass-weighted distance, and give 0.14 eV to phonons, so the emission peaks at 1.58 eV. Of that relaxation, 0.04 eV is the correction for the cell's size, mostly for the ions' polarisation beyond it. The motion and its forces are only those within the cell. By the forces that set off that motion, the phonons' mean energy is 50 meV, and so the Huang–Rhys factor is 2.9. That makes the band 0.20 eV wide at half its height in the cold, and 0.23 eV at 300 K. The two states' parabolas cross 4.3 eV up, which is the classical barrier to capture without light. Any error in HSE06's gap passes into these energies.", "These numbers aren't settled, and are only for information. With the Fermi level at the valence-band top, the formation energy came out at 3.97 eV at a charge of 0. Counted from the valence-band top, the runs put the level (0/−1) at 0.69 eV.", "The remaining notes are on the crystal's structure and ground state.", "In our tests on compounds of Rh, Ir, Pd, Pt or Au with oxygen or a halogen, so narrow a gap in r²SCAN+rVV10 was typically 45 to 65% narrower than HSE06's, which may itself be too wide."]}, "run_times": {"this_property": ["Our DFT code, r²SCAN single point, 2 runs (16 atoms): 10 s (75 k-points) and 19 s (216 k-points) on 4 vCPUs (AMD EPYC).", "Our DFT code, r²SCAN single point with band energies (16 atoms, 75 k-points, bands at 95 k-points): 14 s on 16 vCPUs (AMD EPYC).", "Our DFT code, r²SCAN single point with band energies (16 atoms, 75 k-points, bands at 28 k-points): 15 s on 4 vCPUs (AMD EPYC).", "Our DFT code, HSE06 single point with band energies (16 atoms, 96 k-points, bands at 1 k-point): 93 s on 16 vCPUs (AMD EPYC).", "Our DFT code, r²SCAN single point with band energies (16 atoms, 96 k-points, bands at 4 k-points): 16 s on 4 vCPUs (AMD EPYC).", "Our DFT code, r²SCAN DFPT Γ-point phonons, permittivity and Born charges with their ground state (16 atoms, 150 k-points, further k-points of its own for the field's response): 90 s on 16 vCPUs (AMD EPYC).", "pydefect, finite-size charge corrections, 24 runs: 2 to 3 s each on 4 vCPUs, summing to 50 s.", "Its runs, timed or not, include those on the perfect crystal, and any on an element, but not those behind its hull of competing phases."]}}